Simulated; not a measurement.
{"material": "amorphous SiO₂/largely crystalline HfO₂ with an oxide layer of Tm, at 3.6×10¹⁴ cations/cm²", "family": "thinner and thicker dipole layers between amorphous silica and largely crystalline hafnia", "design": {"dopant": "Tm", "codopant": null, "share": 50, "cations": 4}, "added_cations_1e14_per_cm2": {"Tm": 3.63}, "method": "Learned potentials made this structure. NEP89 quenched the two films, and PET-MAD relaxed them, and then, with every mass set to 25 u, melted the middle of the stack at 5000 K, held it at 3200 K for 4.5 ps, cooled it to 1400 K in 9 ps and then to 100 K, and relaxed it. r²SCAN in our DFT code at 500 eV (PAW, Γ point, dipole correction) then relaxed it for up to 12 steps, towards 0.12 eV/Å. Atoms tagged 0 stayed where the potentials put them, and those tagged 2 moved as one body. The undoped stacks' and crystalline oxides' values were calculated beforehand in our DFT code, with the same PAW files. A threshold shift is the vacuum step of a blank, which is the same stack with a layer of HfO₂, less this stack's. The learned potential is poor for open 4f shells, so it melted Lu in place of Tm, and only the DFT relaxation tells the two apart. There Tm is trivalent, with its 4f electrons held in the core, so their levels are left out of the gap. The blank's layer has as many cations as this one. What HSE06 adds to the blank is taken from a blank with eight. No cell was tested for whether bonds still join the silica to the hafnia.", "check_against_measurements": "At this dose the method failed its check. With La, Al and Y, mean shifts from the blank were 0.165 V off, where predicting no shift gives 0.166, though the three came out in the measured order. From the stack with no layer, which wasn't the check's zero, they were 0.05 V off. The measured values were interpolated or scaled from other doses, and the other elements and quantities are unchecked at this one. No measured shift was compared for Tm.", "limits": "There is no silicon channel, gate metal or fixed charge, and the layer was put at the interface by hand. The potentials have no explicit long-range electrostatics. PET-MAD's energies favour large dipoles more than r²SCAN's do, so it probably exaggerates differences between layers. The slab's free faces can set its gap. The melt's height is fixed by an assumed volume for each oxide, which the added thickness mostly repeats.", "note": "This is one small glass. Its step scatters from glass to glass by 0.6 to 1.2 V, depending on the layer, so only the mean of many is a prediction. A state's shares are as our DFT code divides it among the atoms, and another division would give other shares.", "caution": "Some of these results are doubtful; see the notes after them.", "zero_of_the_shifts": "The blank only adds HfO₂ to HfO₂, which should shift nothing, yet its vacuum step lies 0.21 ± 0.05 V from that of the stack with no layer, for an unknown cause. So the zero of these shifts is unsure by about that much, and those from the blank were mostly more negative than the measured ones. This layer's mean shift is negative from the blank and positive from the stack with no layer, so the calculation doesn't show which way it moves a threshold.", "threshold_shift_of_all_cells_V": {"mean": -0.012, "standard_error": 0.068, "cells": 128, "mean_from_the_stack_with_no_layer": 0.201}, "r2SCAN": {"vacuum_step_hafnia_less_silica_eV": -1.346, "slab_gap_eV": 4.011, "highest_filled_state_shares": {"O": 0.94, "Si": 0.0, "Hf": 0.04, "Tm": 0.01}, "lowest_empty_state_shares": {"O": 0.38, "Si": 0.0, "Hf": 0.61, "Tm": 0.0}, "threshold_shift_V": -0.292, "largest_force_left_eV_per_angstrom": 0.072, "dopants": {"Tm": {"effective_coordination_number": 5.17, "oxygen_bond_angstrom": 2.215, "share_of_its_oxygens_on_Si": 0.35, "share_of_its_oxygens_on_Hf": 0.85}}, "Si_O_Si_bridges": 41, "oxygens_on_one_Si": 14, "O_O_bonds": 0}, "HSE06_on_that_structure": {"vacuum_step_hafnia_less_silica_eV": -1.455, "slab_gap_eV": 5.073}, "structure_from_the_learned_potentials": {"cell_angstrom": [10.5, 10.5, 27.0], "elements": "O O Si O Si O Si O O O O Si O Si O O Si O O O O O O Si O O O O Si O O O Si Si Si O O Si O O Si O Si O O Si Si O O Si O Si Si O Si Si O O O O O O O O O O O Si O O Si Si O O Hf Hf O O O Hf Hf O O O O Hf Hf O Hf O Hf Hf O O O O O O O Hf Hf O O O O O O O O O Hf Hf O O O Hf Hf O O Hf O Hf O O O O Hf O Hf Hf O Hf Hf O O O O O Hf O Hf O O O Tm O Tm O Tm O O O O Tm", "tags": "0000110011101101010100000011000010000101101100111010111101000110010010101112212211121221222121112122111121111221121212222122211122211222121212211111111111", "positions_angstrom": [[2.664, 7.051, 7.285], [5.564, 3.476, 7.757], [6.219, 0.589, 6.787], [2.446, 10.055, 8.697], [3.921, 2.964, 11.495], [1.853, 0.444, 14.781], [6.163, 3.412, 6.256], [1.375, 8.033, 5.252], [2.568, 0.059, 17.404], [6.625, 7.028, 9.918], [10.168, 6.749, 12.234], [8.824, 4.387, 7.074], [5.108, 7.19, 12.177], [5.075, 0.31, 11.301], [7.292, 1.156, 7.899], [1.056, 5.558, 10.388], [5.41, 6.345, 5.763], [4.049, 7.122, 9.643], [6.736, 7.254, 5.453], [0.157, 0.056, 9.611], [0.376, 8.959, 7.504], [8.032, 5.595, 7.754], [9.531, 3.603, 8.314], [0.558, 3.048, 8.336], [3.46, 4.846, 8.335], [6.916, 9.828, 6.052], [3.074, 9.32, 12.834], [6.028, 1.15, 10.277], [0.179, 8.973, 5.906], [4.008, 6.889, 5.069], [3.392, 2.081, 8.357], [5.607, 4.732, 5.439], [1.099, 4.074, 11.045], [7.649, 8.38, 6.244], [3.836, 6.4, 8.212], [9.908, 4.815, 5.934], [5.872, 1.86, 5.79], [9.509, 0.404, 10.687], [5.21, 6.528, 7.361], [0.916, 8.136, 10.042], [7.548, 3.258, 15.136], [7.77, 8.082, 7.855], [5.26, 7.648, 10.623], [9.217, 6.764, 9.756], [9.162, 8.438, 5.607], [3.307, 0.58, 7.734], [7.874, 6.831, 8.86], [8.152, 10.03, 10.178], [5.934, 3.724, 15.319], [0.934, 4.253, 5.828], [2.518, 3.723, 11.83], [4.21, 3.451, 8.62], [7.47, 0.925, 9.54], [5.419, 0.486, 12.864], [0.981, 9.364, 8.948], [2.065, 9.927, 15.986], [0.987, 2.714, 5.207], [4.601, 3.527, 10.177], [1.383, 4.032, 7.358], [1.86, 5.415, 5.195], [4.829, 0.07, 7.483], [1.111, 2.983, 9.839], [8.707, 1.799, 10.207], [2.594, 0.757, 6.279], [7.766, 3.491, 6.275], [8.277, 3.478, 16.579], [0.278, 0.039, 5.399], [2.464, 6.873, 5.665], [5.093, 9.304, 10.698], [0.528, 1.597, 7.588], [0.074, 6.852, 10.644], [1.073, 1.298, 6.058], [5.544, 6.238, 15.157], [3.312, 2.824, 14.743], [5.646, 5.107, 16.975], [2.539, 8.659, 21.511], [1.069, 8.662, 20.117], [10.294, 0.064, 18.279], [9.04, 8.67, 19.91], [2.541, 1.657, 21.51], [1.608, 3.247, 15.822], [7.614, 0.898, 17.454], [4.738, 6.512, 18.233], [1.394, 10.41, 21.931], [3.314, 8.827, 15.76], [2.54, 5.155, 21.508], [10.457, 3.408, 20.395], [4.883, 1.022, 16.051], [7.794, 5.16, 21.495], [3.838, 6.908, 21.88], [5.203, 6.909, 20.405], [9.332, 1.799, 17.637], [3.837, 10.408, 21.886], [2.448, 3.024, 17.688], [8.304, 9.031, 16.409], [10.263, 0.321, 12.094], [9.04, 1.659, 19.913], [4.901, 3.313, 12.733], [1.072, 5.158, 20.112], [5.201, 10.409, 20.407], [9.377, 5.202, 17.444], [0.98, 5.024, 16.95], [5.024, 10.385, 18.294], [10.112, 6.932, 18.25], [3.786, 8.663, 19.925], [2.995, 6.733, 14.127], [2.359, 7.146, 17.688], [1.134, 4.743, 14.452], [9.574, 6.291, 15.439], [6.316, 8.66, 20.111], [5.204, 3.408, 20.404], [6.447, 10.193, 16.462], [10.064, 3.516, 18.384], [6.318, 1.657, 20.118], [5.072, 3.45, 18.175], [10.459, 6.909, 20.393], [4.017, 8.483, 17.757], [9.091, 6.912, 21.863], [6.647, 10.407, 21.929], [7.793, 8.66, 21.496], [9.044, 5.161, 19.91], [9.784, 8.802, 17.608], [1.393, 3.409, 21.931], [9.089, 10.412, 21.873], [3.79, 1.656, 19.924], [0.069, 2.089, 16.074], [9.921, 5.194, 13.541], [6.102, 9.022, 14.652], [7.795, 1.658, 21.5], [10.455, 10.412, 20.398], [3.838, 3.405, 21.88], [5.202, 1.902, 14.267], [3.931, 1.641, 17.794], [6.318, 5.16, 20.11], [6.648, 3.413, 21.926], [1.396, 6.906, 21.926], [7.453, 5.943, 17.188], [9.088, 3.411, 21.866], [4.338, 8.22, 13.8], [3.79, 5.155, 19.924], [2.746, 5.221, 18.095], [1.072, 1.66, 20.116], [6.649, 6.911, 21.924], [7.209, 1.729, 14.703], [7.306, 7.368, 15.487], [5.86, 8.38, 17.065], [1.481, 6.772, 15.657], [3.565, 5.016, 16.309], [1.778, 0.368, 12.712], [10.424, 3.896, 12.102], [3.626, 1.304, 11.351], [8.263, 4.19, 14.035], [0.765, 8.893, 16.188], [4.084, 4.927, 14.174]]}, "structure_after_r2SCAN": {"cell_angstrom": [10.5, 10.5, 27.0], "elements": "O O Si O Si O Si O O O O Si O Si O O Si O O O O O O Si O O O O Si O O O Si Si Si O O Si O O Si O Si O O Si Si O O Si O Si Si O Si Si O O O O O O O O O O O Si O O Si Si O O Hf Hf O O O Hf Hf O O O O Hf Hf O Hf O Hf Hf O O O O O O O Hf Hf O O O O O O O O O Hf Hf O O O Hf Hf O O Hf O Hf O O O O Hf O Hf Hf O Hf Hf O O O O O Hf O Hf O O O Tm O Tm O Tm O O O O Tm", "tags": "0000110011101101010100000011000010000101101100111010111101000110010010101112212211121221222121112122111121111221121212222122211122211222121212211111111111", "positions_angstrom": [[2.664, 7.051, 7.285], [5.564, 3.476, 7.757], [6.219, 0.589, 6.787], [2.446, 10.055, 8.697], [3.896, 2.876, 11.437], [1.934, 0.257, 14.423], [6.163, 3.412, 6.256], [1.375, 8.033, 5.252], [2.582, 0.102, 17.087], [6.673, 6.957, 9.89], [10.282, 6.804, 12.16], [8.824, 4.387, 7.074], [5.218, 7.114, 12.106], [5.092, 0.227, 11.231], [7.292, 1.156, 7.899], [1.109, 5.513, 10.335], [5.41, 6.345, 5.763], [4.065, 7.099, 9.641], [6.736, 7.254, 5.453], [0.206, 0.025, 9.692], [0.376, 8.959, 7.504], [8.032, 5.595, 7.754], [9.531, 3.603, 8.314], [0.558, 3.048, 8.336], [3.46, 4.846, 8.335], [6.916, 9.828, 6.052], [3.197, 9.174, 12.543], [6.026, 1.126, 10.239], [0.179, 8.973, 5.906], [4.008, 6.889, 5.069], [3.392, 2.081, 8.357], [5.607, 4.732, 5.439], [1.095, 4.037, 11.021], [7.649, 8.38, 6.244], [3.836, 6.4, 8.212], [9.908, 4.815, 5.934], [5.872, 1.86, 5.79], [9.46, 0.328, 10.694], [5.21, 6.528, 7.361], [1.009, 8.108, 9.993], [7.604, 3.467, 14.802], [7.77, 8.082, 7.855], [5.32, 7.6, 10.569], [9.29, 6.771, 9.696], [9.162, 8.438, 5.607], [3.307, 0.58, 7.734], [7.916, 6.824, 8.843], [8.138, 9.975, 10.099], [6.0, 3.694, 15.246], [0.934, 4.253, 5.828], [2.5, 3.639, 11.807], [4.21, 3.451, 8.62], [7.469, 0.898, 9.522], [5.444, 0.38, 12.785], [0.996, 9.358, 8.934], [2.1, 9.866, 15.724], [0.987, 2.714, 5.207], [4.594, 3.516, 10.168], [1.383, 4.032, 7.358], [1.86, 5.415, 5.195], [4.829, 0.07, 7.483], [1.11, 2.934, 9.831], [8.707, 1.744, 10.21], [2.594, 0.757, 6.279], [7.766, 3.491, 6.275], [8.592, 3.446, 16.1], [0.278, 0.039, 5.399], [2.464, 6.873, 5.665], [5.192, 9.25, 10.582], [0.528, 1.597, 7.588], [0.154, 6.83, 10.565], [1.073, 1.298, 6.058], [5.502, 6.194, 14.973], [3.412, 2.726, 14.742], [5.617, 5.086, 16.798], [2.544, 8.52, 21.301], [1.073, 8.523, 19.908], [10.28, -0.098, 18.066], [9.044, 8.532, 19.701], [2.546, 1.518, 21.301], [1.673, 3.172, 15.667], [7.7, 0.844, 16.97], [4.696, 6.397, 18.092], [1.398, 10.272, 21.722], [3.348, 8.739, 15.578], [2.545, 5.016, 21.299], [10.461, 3.27, 20.186], [5.068, 0.915, 15.857], [7.798, 5.022, 21.285], [3.843, 6.769, 21.671], [5.208, 6.771, 20.196], [9.425, 1.638, 17.323], [3.842, 10.27, 21.676], [2.501, 2.968, 17.551], [8.286, 8.778, 16.288], [10.133, 0.17, 12.121], [9.044, 1.521, 19.703], [4.878, 3.242, 12.652], [1.076, 5.019, 19.902], [5.206, 10.271, 20.198], [9.415, 5.055, 17.297], [0.972, 4.913, 16.797], [5.03, 10.257, 18.079], [10.14, 6.796, 18.075], [3.79, 8.525, 19.715], [2.988, 6.678, 13.897], [2.342, 7.067, 17.546], [1.189, 4.667, 14.299], [9.745, 6.372, 15.26], [6.32, 8.522, 19.902], [5.209, 3.27, 20.195], [6.475, 9.936, 16.311], [10.041, 3.348, 18.175], [6.322, 1.519, 19.909], [5.113, 3.364, 17.96], [10.463, 6.771, 20.184], [4.011, 8.346, 17.577], [9.095, 6.774, 21.654], [6.652, 10.269, 21.72], [7.797, 8.522, 21.287], [9.048, 5.023, 19.7], [9.849, 8.632, 17.365], [1.398, 3.271, 21.722], [9.093, 10.274, 21.664], [3.794, 1.518, 19.715], [0.274, 1.851, 15.881], [9.977, 5.277, 13.432], [6.194, 8.908, 14.514], [7.8, 1.52, 21.291], [10.46, 10.274, 20.188], [3.842, 3.266, 21.671], [5.36, 1.859, 14.128], [4.005, 1.567, 17.542], [6.322, 5.022, 19.901], [6.653, 3.274, 21.716], [1.4, 6.768, 21.717], [7.495, 5.758, 16.909], [9.093, 3.272, 21.656], [4.377, 8.131, 13.664], [3.794, 5.017, 19.715], [2.712, 5.107, 17.945], [1.076, 1.522, 19.906], [6.654, 6.773, 21.715], [7.364, 2.053, 14.074], [7.414, 7.145, 15.161], [5.839, 8.154, 16.918], [1.549, 6.684, 15.506], [3.51, 5.002, 16.129], [1.771, 0.126, 12.385], [10.371, 3.904, 12.025], [3.636, 1.223, 11.256], [8.08, 4.723, 13.871], [0.817, 8.833, 15.957], [4.041, 4.853, 14.014]]}, "notes_on_the_results": {"known_limit": "Where our DFT code holds a lanthanide's 4f shell in the core, it uses pslibrary's PAW files with an added f projector. That projector was set by agreement with VASP, so a repeat in VASP isn't wholly independent. "}, "run_times": ["melt and quench of 2 cells with the learned potential PET-MAD, 64 runs (154 atoms): 1,906 to 5,126 s each on 4 vCPUs (AMD EPYC, Intel Xeon).", "r²SCAN relaxation in our DFT code, 128 runs (154 atoms): 114 to 823 s each on 16 vCPUs (AMD EPYC, Intel Xeon).", "HSE06 single point in our DFT code, 4 runs (154 atoms): 477 to 564 s each on 16 vCPUs (AMD EPYC)."]}